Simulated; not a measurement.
{"formula": "MgCdP2O7", "space_group": "C2", "property": "electric field gradients and quadrupole couplings", "method": {"name": "r²SCAN", "program": "dft", "known_error": "In our tests on 74 crystals, 83 quadrupole couplings of various elements lay typically 10% from the measured ones, and within 25% four times in five, though small ones can be far off."}, "notes": ["The gradients are for atoms at rest. Vzz is the tensor's principal value of largest size. A coupling is the size of eQVzz/h, for the isotope's tabulated quadrupole moment Q (Stone, IAEA, INDC(NDS)-0833, 2021). A site's number counts its element's sites in the structure's order.", "The remaining notes are on the crystal's structure and ground state.", "The gap in r²SCAN is typically 20 to 30% too narrow, by our tests."], "structure": {"cell": {"a": 6.637, "b": 8.513, "c": 4.538, "beta": 101.86}, "sites": [["Mg", "2a", 0, 0, 0], ["Cd", "2a", 0, 0.615, 0], ["P", "4c", 0.2127, 0.3222, 0.4118], ["O", "2b", 0, 0.3747, 0.5], ["O", "4c", 0.1327, 0.8173, 0.2908], ["O", "4c", 0.1886, 0.1672, 0.2457], ["O", "4c", 0.2464, 0.9594, 0.7858]], "relaxed_in": "r²SCAN", "starting_structure": "a guess, made by putting other elements into another crystal's structure, and relaxing or resizing it with learned potentials"}, "values": {"sites": {"Mg": {"Vzz_1e21_V_per_m2": 0.44, "asymmetry": 0.45, "Vzz_axis": "at 69° to its shortest bond (to O)", "isotope": "25Mg", "quadrupole_coupling_size_MHz": 2.12, "highest_NQR_line_MHz": 0.613}, "Cd": {"Vzz_1e21_V_per_m2": 14.8, "asymmetry": 0.23}, "P": {"Vzz_1e21_V_per_m2": 6.29, "asymmetry": 0.18}, "O1": {"Vzz_1e21_V_per_m2": 14.1, "asymmetry": 0.29, "isotope": "17O", "quadrupole_coupling_size_MHz": 8.75, "highest_NQR_line_MHz": 2.58}, "O2": {"Vzz_1e21_V_per_m2": 9.6, "asymmetry": 0.44, "isotope": "17O", "quadrupole_coupling_size_MHz": 5.94, "highest_NQR_line_MHz": 1.72}, "O3": {"Vzz_1e21_V_per_m2": 9.01, "asymmetry": 0.54, "isotope": "17O", "quadrupole_coupling_size_MHz": 5.58, "highest_NQR_line_MHz": 1.59}, "O4": {"Vzz_1e21_V_per_m2": 9.43, "asymmetry": 0.64, "isotope": "17O", "quadrupole_coupling_size_MHz": 5.84, "highest_NQR_line_MHz": 1.64}}}, "ground_state": {"method": "r²SCAN", "program": "dft", "energy_above_hull_meV_per_atom": 0, "magnetic_order": "none"}, "run_times": {"this_property": ["r²SCAN single point with electric field gradients (11 atoms, 324 k-points): 32 s on 4 vCPUs (Intel Xeon)."]}}